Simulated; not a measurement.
{"formula": "C20H18N4NiO6", "space_group": "P-1", "property": "magnetic ground state among collinear orders", "method": {"name": "r²SCAN+rVV10", "program": "dft", "known_error": "On insulators without a U in our tests, it told rightly whether a magnet has a net moment or is an antiferromagnet in 124 of 135, missed measured ordered moments by 0.4 μB on average, and gave an order to 9 of 22 that really have none. Its competing phases and elements may have used any of our builds. Put on one zero, their energies agreed within 0.13 meV per atom in nine of ten, but about one magnetic run in fifty ended in another state."}, "notes": ["The moments are spins alone, and a site's is that within a sphere whose radius is about 0.4 of its atom's shortest bond.", "A label such as N1 counts that element's sites, in the structure's order.", "Without a U, the gap in r²SCAN+rVV10 of a compound with moments on an open d shell can be several times too narrow."], "caution": "Some of these results are doubtful; see the notes after them.", "values": {"magnetic_order": "ferromagnetic", "kind_of_order_is_decided_in_this_method": false, "net_moment_μB_per_formula_unit": 2.0, "magnetisation_T": 0.054, "site_moments_μB": {"N1": 0.03, "Ni": 1.68}}, "structure": {"cell": {"a": 6.454, "b": 6.964, "c": 10.195, "alpha": 79.79, "beta": 81.82, "gamma": 74.73}, "sites": [["N", "2i", 0.2203, 0.7392, 0.0565], ["N", "2i", 0.3482, 0.7001, 0.1565], ["H", "2i", 0.0439, 0.4713, 0.3733], ["H", "2i", 0.0166, 0.7972, 0.4398], ["H", "2i", 0.1158, 0.9043, 0.7611], ["H", "2i", 0.1156, 0.5553, 0.9555], ["H", "2i", 0.224, 0.3845, 0.7889], ["H", "2i", 0.3024, 0.9781, 0.8006], ["H", "2i", 0.3528, 0.9139, 0.4151], ["H", "2i", 0.3883, 0.822, 0.1841], ["H", "2i", 0.3833, 0.2225, 0.4174], ["Ni", "1a", 0, 0, 0], ["C", "2i", 0.1001, 0.5842, 0.6165], ["C", "2i", 0.1341, 0.7346, 0.5121], ["C", "2i", 0.2063, 0.5624, 0.034], ["C", "2i", 0.2511, 0.5028, 0.7083], ["C", "2i", 0.3187, 0.1924, 0.1205], ["C", "2i", 0.3197, 0.4046, 0.1216], ["C", "2i", 0.322, 0.8019, 0.4989], ["C", "2i", 0.4135, 0.5009, 0.1991], ["C", "2i", 0.436, 0.5759, 0.6985], ["C", "2i", 0.4713, 0.7242, 0.5921], ["O", "2i", 0.1428, 0.0091, 0.8021], ["O", "2i", 0.1944, 0.1699, 0.042], ["O", "2i", 0.4318, 0.0509, 0.1956]], "relaxed_in": "r²SCAN+rVV10", "starting_structure": "a measured one from the Crystallography Open Database"}, "ground_state": {"method": "r²SCAN+rVV10", "program": "dft", "energy_above_hull_meV_per_atom": 189}, "notes_on_the_results": {"notes": ["The lowest orders that were compared lie within 1 meV per magnetic atom of each other, so in this method the crystal would order only below about 10 K, if at all, unless other pairs of spins couple more strongly.", "Its volume ends 5% smaller than in the measured structure from which it began. The calculation leaves out thermal and zero-point expansion.", "The magnetic order is undecided, since the lowest states are too close to rank with confidence. One of them has opposed spins and no net moment, and the values are for another.", "This is the lowest state found from nine collinear starts. With the full k-points, and relaxed only where that promised a gain, the best other state, in which the share of Ni–Ni pairs that are opposed is none at 6.45 Å, none at 6.96 Å and all at 10.20 Å, lies within 0.1 meV per Ni of it.", "Removing the spin costs 1.9 eV with no atom moved, so that wasn't relaxed."]}}